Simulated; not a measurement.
{"series": "Selective deposition: a layer of each inhibitor on Si(100)-(2×1), with one H on each dimer atom", "what_changes": "the inhibitor", "about": "These values are gathered from the members' own records, and the series may have further members that aren't given here. A pair of members is compared in the methods that have both. The methods disagree on it if two put it in opposite orders, each by more than any stated margin, and it's otherwise too close to tell if one is within that margin. Signs are counted likewise. A percentage is null where the mean size is within the margin. Agreement between methods doesn't show that they're right.", "quantities": [{"quantity": "the energy of adding the first molecule, in eV", "methods_and_checks": ["Plane-wave PAW DFT on slabs in the DFT code, with no zero-point terms. Learned potentials proposed the packings, r²SCAN+rVV10 relaxed them, and any other method is a single point on those. Each energy is that of its own equation, and the full layer is by our own criterion. A lower packing may exist. This method's transition states missed our check against measurements: r²SCAN+rVV10 put 18 of 19, mostly of small molecules on silicon and metals, lower against the gas than experiments do, and was off by 0.38 eV on average (76% of their mean size, or 3.7 decades in a rate at 250 °C), and rev-vdW-DF2 by 0.30 eV (59%). A second check judged r²SCAN+rVV10's mean errors by pass marks that we fixed beforehand. Its measurements are mostly of small molecules, and its desorptions mostly of weakly bound ones, near 200 K. The 55 free-energy barriers to desorption from metals were 22% off, mostly too high, which passes, but is no better than guessing one value for all (rev-vdW-DF2 was 30% off, mostly too low, and misses). Without Au and Ag r²SCAN+rVV10's error is 32%, which would miss. The 31 on bare oxides and graphite were 18% off, which passes (rev-vdW-DF2 was 29% off, and misses). The 20 prefactors of desorption were 1.5 decades off, mostly too high, which only just passes, but is no better than guessing one value for all. The 16 free-energy barriers to a first reaction on metals were 26% off, mostly too low, which misses (rev-vdW-DF2 was 26% off, mostly too low, and misses). The 14 free-energy barriers to a layer's decomposition on metals were 51% off, mostly too high, which misses, and is no better than guessing one value for all (rev-vdW-DF2 was 50% off, and misses). The worst was four times too high, in a perfect layer that left its fragments no free site, and 3 more layers gave no value. The 10 chances that a precursor reacts at a collision were 4.2 decades off, too high in 8, which misses, and is no better than guessing one value for all (rev-vdW-DF2 was 4.0 decades off, too high in 8, and misses). About half of those references are our estimates from the dose that saturates a face, whereas the calculation is for its best site. The 12 chances that H₂ or CH₄ reacts at a collision with a metal were 1.6 decades off, too high in 12, which passes (rev-vdW-DF2 was 1.0 decades off, too high in 10, and passes). The 43 full layers' densities were 27% off, which misses. On metals the outcome was right for 42 of 43 molecules that react on heating, and 18 of 27 that leave whole, which misses. Another 5 of its slowest cases hadn't ended. No rate was checked for a precursor of Mo, Ru or Hf, on a native oxide, or for any precursor on a layer. These are calculated steps on ideal slabs, and no forecast of whether or where a film grows, even where the methods agree. A rule that we built on such steps called 22 of 50 published cases of selective deposition rightly (44%), where always saying “no selectivity” gets 25. Our H-terminated Si(100) is taken to keep all its H, but a dimer's loss of H₂ costs only 2.2 eV on average in r²SCAN+rVV10. So a hot face has some bare dimers, whose reactions are left out, and can outweigh those that are given."], "members": [{"member": "AcOH [acetic acid]", "note": "AcOH + H* → C₂H₃O₂* + H₂, up to 6.8 per nm². Its own record lists a doubt.", "r²SCAN+rVV10": -0.71, "rev-vdW-DF2": -0.71, "optB88-vdW": -0.83, "HSE06-D3(BJ)": -0.61, "ωB97M-V": -0.74}, {"member": "BuPO₃H₂ [butylphosphonic acid]", "note": "BuPO₃H₂ + H* → PC₄H₁₀O₃* + H₂, up to 5.1 per nm². Its own record lists a doubt.", "r²SCAN+rVV10": -1.17, "rev-vdW-DF2": -1.15, "optB88-vdW": -1.35, "HSE06-D3(BJ)": -1.19, "ωB97M-V": -1.27}, {"member": "EtOH [ethanol]", "note": "EtOH → C₂H₅O* + H*, up to 3.4 per nm². Each opens a bond of the face's. Its own record lists a doubt.", "r²SCAN+rVV10": -0.96, "rev-vdW-DF2": -0.9, "optB88-vdW": -1.09, "HSE06-D3(BJ)": -0.86, "ωB97M-V": -1.07}, {"member": "Hacac [acetylacetone (enol)]", "note": "Hacac + H* → C₅H₇O₂* + H₂, up to 3.4 per nm². Its own record lists a doubt.", "r²SCAN+rVV10": -0.38, "rev-vdW-DF2": -0.41, "optB88-vdW": -0.58, "HSE06-D3(BJ)": -0.29, "ωB97M-V": -0.39}, {"member": "aniline", "note": "aniline → C₆H₆N* + H*, up to 3.4 per nm². Each opens a bond of the face's. Its own record lists a doubt.", "r²SCAN+rVV10": -0.59, "rev-vdW-DF2": -0.56, "optB88-vdW": -0.77, "HSE06-D3(BJ)": -0.64, "ωB97M-V": -0.77}, {"member": "butanal", "note": "butanal + H* → C₄H₉O*, up to 6.8 per nm². Its own record lists a doubt.", "r²SCAN+rVV10": -1.9, "rev-vdW-DF2": -1.77, "optB88-vdW": -1.88, "HSE06-D3(BJ)": -1.95, "ωB97M-V": -1.94}, {"member": "hexyne [3-hexyne]", "note": "hexyne + H* → C₆H₁₁*, up to 3.4 per nm². Its own record lists a doubt.", "r²SCAN+rVV10": -2.11, "rev-vdW-DF2": -2.04, "optB88-vdW": -2.13, "HSE06-D3(BJ)": -2.25, "ωB97M-V": -2.11}], "agreement": {"margin": 0.03, "all methods": {"on_each_member's_sign": {"agree": 7, "disagree": 0}, "on_each_pair's_order": {"agree": 20, "disagree": 0, "too_close_to_tell": 1}}, "rev-vdW-DF2 against r²SCAN+rVV10": {"on_each_member's_sign": {"agree": 7, "disagree": 0}, "on_each_pair's_order": {"agree": 21, "disagree": 0}, "mean_difference": 0.04, "mean_absolute_difference_as_percent_of_the_mean_size": 4.3, "mean_absolute_difference_in_changes_between_members_as_percent_of_their_mean_size": 8.0}, "optB88-vdW against r²SCAN+rVV10": {"on_each_member's_sign": {"agree": 7, "disagree": 0}, "on_each_pair's_order": {"agree": 21, "disagree": 0}, "mean_difference": -0.116, "mean_absolute_difference_as_percent_of_the_mean_size": 10.9, "mean_absolute_difference_in_changes_between_members_as_percent_of_their_mean_size": 12.6}, "HSE06-D3(BJ) against r²SCAN+rVV10": {"on_each_member's_sign": {"agree": 7, "disagree": 0}, "on_each_pair's_order": {"agree": 20, "disagree": 0, "too_close_to_tell": 1}, "mean_difference": 0.00429, "mean_absolute_difference_as_percent_of_the_mean_size": 7.0, "mean_absolute_difference_in_changes_between_members_as_percent_of_their_mean_size": 14.0}, "ωB97M-V against r²SCAN+rVV10": {"on_each_member's_sign": {"agree": 7, "disagree": 0}, "on_each_pair's_order": {"agree": 20, "disagree": 0, "too_close_to_tell": 1}, "mean_difference": -0.0671, "mean_absolute_difference_as_percent_of_the_mean_size": 6.0, "mean_absolute_difference_in_changes_between_members_as_percent_of_their_mean_size": 9.8}}}, {"quantity": "the mean energy of adding a molecule, up to the full layer, in eV", "methods_and_checks": ["Plane-wave PAW DFT on slabs in the DFT code, with no zero-point terms. Learned potentials proposed the packings, r²SCAN+rVV10 relaxed them, and any other method is a single point on those. Each energy is that of its own equation, and the full layer is by our own criterion. A lower packing may exist. This method's transition states missed our check against measurements: r²SCAN+rVV10 put 18 of 19, mostly of small molecules on silicon and metals, lower against the gas than experiments do, and was off by 0.38 eV on average (76% of their mean size, or 3.7 decades in a rate at 250 °C), and rev-vdW-DF2 by 0.30 eV (59%). A second check judged r²SCAN+rVV10's mean errors by pass marks that we fixed beforehand. Its measurements are mostly of small molecules, and its desorptions mostly of weakly bound ones, near 200 K. The 55 free-energy barriers to desorption from metals were 22% off, mostly too high, which passes, but is no better than guessing one value for all (rev-vdW-DF2 was 30% off, mostly too low, and misses). Without Au and Ag r²SCAN+rVV10's error is 32%, which would miss. The 31 on bare oxides and graphite were 18% off, which passes (rev-vdW-DF2 was 29% off, and misses). The 20 prefactors of desorption were 1.5 decades off, mostly too high, which only just passes, but is no better than guessing one value for all. The 16 free-energy barriers to a first reaction on metals were 26% off, mostly too low, which misses (rev-vdW-DF2 was 26% off, mostly too low, and misses). The 14 free-energy barriers to a layer's decomposition on metals were 51% off, mostly too high, which misses, and is no better than guessing one value for all (rev-vdW-DF2 was 50% off, and misses). The worst was four times too high, in a perfect layer that left its fragments no free site, and 3 more layers gave no value. The 10 chances that a precursor reacts at a collision were 4.2 decades off, too high in 8, which misses, and is no better than guessing one value for all (rev-vdW-DF2 was 4.0 decades off, too high in 8, and misses). About half of those references are our estimates from the dose that saturates a face, whereas the calculation is for its best site. The 12 chances that H₂ or CH₄ reacts at a collision with a metal were 1.6 decades off, too high in 12, which passes (rev-vdW-DF2 was 1.0 decades off, too high in 10, and passes). The 43 full layers' densities were 27% off, which misses. On metals the outcome was right for 42 of 43 molecules that react on heating, and 18 of 27 that leave whole, which misses. Another 5 of its slowest cases hadn't ended. No rate was checked for a precursor of Mo, Ru or Hf, on a native oxide, or for any precursor on a layer. These are calculated steps on ideal slabs, and no forecast of whether or where a film grows, even where the methods agree. A rule that we built on such steps called 22 of 50 published cases of selective deposition rightly (44%), where always saying “no selectivity” gets 25. Our H-terminated Si(100) is taken to keep all its H, but a dimer's loss of H₂ costs only 2.2 eV on average in r²SCAN+rVV10. So a hot face has some bare dimers, whose reactions are left out, and can outweigh those that are given."], "members": [{"member": "AcOH [acetic acid]", "note": "AcOH + H* → C₂H₃O₂* + H₂, up to 6.8 per nm². Its own record lists a doubt.", "r²SCAN+rVV10": -0.75, "rev-vdW-DF2": -0.71, "optB88-vdW": -0.88, "HSE06-D3(BJ)": -0.6, "ωB97M-V": -0.77}, {"member": "BuPO₃H₂ [butylphosphonic acid]", "note": "BuPO₃H₂ + H* → PC₄H₁₀O₃* + H₂, up to 5.1 per nm². Its own record lists a doubt.", "r²SCAN+rVV10": -1.53, "rev-vdW-DF2": -1.42, "optB88-vdW": -1.7, "HSE06-D3(BJ)": -1.5, "ωB97M-V": -1.55}, {"member": "EtOH [ethanol]", "note": "EtOH → C₂H₅O* + H*, up to 3.4 per nm². Each opens a bond of the face's. Its own record lists a doubt.", "r²SCAN+rVV10": -0.79, "rev-vdW-DF2": -0.72, "optB88-vdW": -0.9, "HSE06-D3(BJ)": -0.73, "ωB97M-V": -0.92}, {"member": "Hacac [acetylacetone (enol)]", "note": "Hacac + H* → C₅H₇O₂* + H₂, up to 3.4 per nm². Its own record lists a doubt.", "r²SCAN+rVV10": -0.32, "rev-vdW-DF2": -0.31, "optB88-vdW": -0.55, "HSE06-D3(BJ)": -0.25, "ωB97M-V": -0.44}, {"member": "aniline", "note": "aniline → C₆H₆N* + H*, up to 3.4 per nm². Each opens a bond of the face's. Its own record lists a doubt.", "r²SCAN+rVV10": -0.61, "rev-vdW-DF2": -0.55, "optB88-vdW": -0.8, "HSE06-D3(BJ)": -0.7, "ωB97M-V": -0.83}, {"member": "butanal", "note": "butanal + H* → C₄H₉O*, up to 6.8 per nm². Its own record lists a doubt.", "r²SCAN+rVV10": -1.9, "rev-vdW-DF2": -1.71, "optB88-vdW": -1.89, "HSE06-D3(BJ)": -1.87, "ωB97M-V": -1.96}, {"member": "hexyne [3-hexyne]", "note": "hexyne + H* → C₆H₁₁*, up to 3.4 per nm². Its own record lists a doubt.", "r²SCAN+rVV10": -2.11, "rev-vdW-DF2": -2.0, "optB88-vdW": -2.15, "HSE06-D3(BJ)": -2.22, "ωB97M-V": -2.15}], "agreement": {"margin": 0.03, "all methods": {"on_each_member's_sign": {"agree": 7, "disagree": 0}, "on_each_pair's_order": {"agree": 18, "disagree": 1, "too_close_to_tell": 2}}, "rev-vdW-DF2 against r²SCAN+rVV10": {"on_each_member's_sign": {"agree": 7, "disagree": 0}, "on_each_pair's_order": {"agree": 20, "disagree": 0, "too_close_to_tell": 1}, "mean_difference": 0.0843, "mean_absolute_difference_as_percent_of_the_mean_size": 7.4, "mean_absolute_difference_in_changes_between_members_as_percent_of_their_mean_size": 8.4}, "optB88-vdW against r²SCAN+rVV10": {"on_each_member's_sign": {"agree": 7, "disagree": 0}, "on_each_pair's_order": {"agree": 20, "disagree": 0, "too_close_to_tell": 1}, "mean_difference": -0.123, "mean_absolute_difference_as_percent_of_the_mean_size": 11.0, "mean_absolute_difference_in_changes_between_members_as_percent_of_their_mean_size": 12.4}, "HSE06-D3(BJ) against r²SCAN+rVV10": {"on_each_member's_sign": {"agree": 7, "disagree": 0}, "on_each_pair's_order": {"agree": 19, "disagree": 1, "too_close_to_tell": 1}, "mean_difference": 0.02, "mean_absolute_difference_as_percent_of_the_mean_size": 6.7, "mean_absolute_difference_in_changes_between_members_as_percent_of_their_mean_size": 12.9}, "ωB97M-V against r²SCAN+rVV10": {"on_each_member's_sign": {"agree": 7, "disagree": 0}, "on_each_pair's_order": {"agree": 20, "disagree": 1}, "mean_difference": -0.0871, "mean_absolute_difference_as_percent_of_the_mean_size": 7.6, "mean_absolute_difference_in_changes_between_members_as_percent_of_their_mean_size": 10.3}}}]}